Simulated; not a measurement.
{"formula": "C10H10F6N2PPd", "space_group": "P-1", "property": "spin–orbit splittings at the band edges", "method": {"name": "r²SCAN with spin–orbit coupling", "program": "dft", "known_error": "In our tests on 11 semiconductors with no atom heavier than tellurium, r²SCAN's split-off energies were typically 5% under the measured ones (in Carrier and Wei, arXiv:cond-mat/0403409), while its gaps are usually too narrow, and its spin splittings have had only one test against measurement (Sakano et al., arXiv:1205.3005)."}, "notes": ["The bands, and so the gap, were made self-consistent with spin–orbit coupling, with no atom moved.", "The crystal has an inversion, which with time reversal keeps every level twofold, so no band's spins are split.", "Coordinates of k are in the reciprocal axes of the conventional cell."], "caution": "The crystal's structure or ground state is in some doubt; see the notes after the results.", "values": {"r²SCAN_gap_without_the_coupling_eV": 1.73, "r²SCAN_gap_with_the_coupling_eV": 1.72, "valence_top_at": "zone-boundary point k = (0, 0.5, 0)", "conduction_bottom_at": "zone-boundary point k = (0, 0.5, 0)", "valence_spin_splitting_meV": 0, "valence_spin_splitting_coefficient_α_eV_Å": 0, "conduction_spin_splitting_meV": 0, "conduction_spin_splitting_coefficient_α_eV_Å": 0}, "structure": {"cell": {"a": 7.653, "b": 8.9, "c": 9.695, "alpha": 104.08, "beta": 102.95, "gamma": 104.38}, "sites": [["N", "2i", 0.0353, 0.4008, 0.3255], ["N", "2i", 0.3995, 0.0259, 0.2637], ["H", "2i", 0.1205, 0.1385, 0.3573], ["H", "2i", 0.157, 0.8886, 0.5441], ["H", "2i", 0.2237, 0.6636, 0.2862], ["H", "2i", 0.1978, 0.3284, 0.6189], ["H", "2i", 0.2809, 0.9647, 0.1758], ["H", "2i", 0.3141, 0.5927, 0.9084], ["H", "2i", 0.3531, 0.8006, 0.9164], ["H", "2i", 0.4049, 0.667, 0.7745], ["H", "2i", 0.4073, 0.0864, 0.8094], ["H", "2i", 0.4718, 0.5613, 0.2135], ["Pd", "2i", 0.3233, 0.4613, 0.4289], ["C", "2i", 0.1181, 0.6338, 0.7483], ["C", "2i", 0.2656, 0.1965, 0.4287], ["C", "2i", 0.3028, 0.8957, 0.5863], ["C", "2i", 0.3089, 0.6754, 0.842], ["C", "2i", 0.3105, 0.3071, 0.5742], ["C", "2i", 0.3567, 0.6891, 0.3699], ["C", "2i", 0.4033, 0.8066, 0.5131], ["C", "2i", 0.4096, 0.141, 0.3896], ["C", "2i", 0.4287, 0.9976, 0.7226], ["C", "2i", 0.5007, 0.6346, 0.3278], ["P", "2i", 0.1327, 0.2509, 0.9493], ["F", "2i", 0.0394, 0.2807, 0.7946], ["F", "2i", 0.0763, 0.8057, 0.0293], ["F", "2i", 0.1017, 0.0641, 0.8564], ["F", "2i", 0.1614, 0.4371, 1.04], ["F", "2i", 0.2249, 0.2198, 0.1019], ["F", "2i", 0.3403, 0.3085, 0.9273]], "relaxed_in": "r²SCAN+rVV10", "starting_structure": "a measured one from the Crystallography Open Database"}, "ground_state": {"method": "r²SCAN+rVV10", "program": "dft", "energy_above_hull_meV_per_atom": 195, "magnetic_order": "none"}, "notes_on_the_results": {"notes": ["Without the coupling, neither edge is a threefold level that lies clear of the other bands, so no split-off energy is given.", "The remaining notes are on the crystal's structure and ground state.", "The crystal's relaxation moved far from the starting structure.", "Its volume ends 6% smaller than in the measured structure from which it began. The calculation leaves out thermal and zero-point expansion.", "In our tests on crystals of molecules, so narrow a gap in r²SCAN+rVV10 was typically 25 to 40% narrower than HSE06's."]}, "run_times": {"this_property": ["r²SCAN single point, 2 runs (60 atoms): 16 s (18 k-points) and 38 s (80 k-points) on 16 vCPUs (Intel Xeon).", "r²SCAN single point with band energies, 2 runs (60 atoms, 18 k-points): 31 s (bands at 31 k-points) and 57 s (bands at 76 k-points) on 16 vCPUs (Intel Xeon).", "r²SCAN+SOC single point with band energies (60 atoms, 18 k-points, with a search for the band edges over many further k-points): 74 s on 16 vCPUs (Intel Xeon).", "Together these used 58 vCPU-minutes."]}}